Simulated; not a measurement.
{"formula": "Ti2Pd3Au6", "space_group": "C2/m", "property": "relaxed structure and formation energy", "method": {"name": "r²SCAN", "program": "our DFT code", "known_error": "On alloys and other crystals with few anions or none in our tests, it missed measured formation enthalpies by 0.05 eV per atom and volumes by 1.5% on average. Its competing phases and elements may have used any of our builds. Put on one zero, their energies agreed within 0.13 meV per atom in nine of ten, but about one magnetic run in fifty ended in another state."}, "notes": ["A learned potential took the relaxation's first steps, and DFT finished it. No distortion of lower symmetry was looked for, except any that an order of spins or orbitals brings, so the crystal may be unstable against one.", "The values with spin–orbit coupling rest on a further run, with no atom moved. All the others leave it out. In our tests on six compounds, our DFT code and VASP differed by 0.01 eV per atom on average in the coupling's effect on the formation energy.", "The hull is built from a list of measured and predicted phases of these elements, in the same method. Most of those were relaxed by a learned potential and then loosely by DFT, which in a few left the potential's cell as it was.", "In our tests the cohesive energies of 22 transition metals missed by 0.4 eV per atom on average, and a compound carries its elements' errors in proportion.", "The states at the Fermi level are averaged over about 0.1 eV.", "A label such as Pd1 counts that element's sites, in the structure's order.", "The formation energy is relative to ω-Ti (lower in r²SCAN than its usual form), fcc Pd (ferromagnetic in r²SCAN, unlike the real metal; the moments lower that metal by about 10 meV per Pd atom) and fcc Au.", "Our list of phases has no other structure of this formula, so none was compared."], "structure": {"cell": {"a": 9.106, "b": 3.9, "c": 10.408, "beta": 105}, "sites": [["Ti", "4i", 0.187, 0, 0.2784], ["Pd", "2a", 0, 0, 0], ["Pd", "4i", 0.0961, 0, 0.6414], ["Au", "4i", 0.2761, 0, 0.904], ["Au", "4i", 0.3623, 0, 0.5463], ["Au", "4i", 0.4585, 0, 0.1842]], "relaxed_in": "r²SCAN", "before_relaxation": {"source": "a guess, made by putting other elements into another crystal's structure, and relaxing or resizing it with learned potentials", "space_group": "C2/m", "cell": {"a": 9.081, "b": 3.933, "c": 10.409, "beta": 105.12}, "sites": [["Ti", "4i", 0.185, 0, 0.2776], ["Pd", "2a", 0, 0, 0], ["Pd", "4i", 0.0935, 0, 0.641], ["Au", "4i", 0.2764, 0, 0.9027], ["Au", "4i", 0.3614, 0, 0.5451], ["Au", "4i", 0.4564, 0, 0.1852]]}}, "values": {"formation_energy_eV_per_atom": -0.395, "energy_above_hull_meV_per_atom": 0, "cohesive_energy_eV_per_atom": 4.23, "band_gap_eV": 0.0, "states_at_fermi_level_per_eV_per_atom": 0.44, "unenhanced_sommerfeld_coefficient_mJ_per_K2_per_mol_of_atoms": 1.03, "density_g_per_cm3": 14.85, "volume_Å3_per_atom": 16.23, "magnetic_order": "none", "formation_energy_with_spin_orbit_eV_per_atom": -0.415, "band_gap_with_spin_orbit_eV": 0.0, "states_at_fermi_level_with_spin_orbit_per_eV_per_atom": 0.43, "dimensions_of_bonding": 3, "is_polar": false, "nearest_neighbours_Å": {"Ti–Pd": 2.75, "Ti–Au": 2.78, "Pd–Au": 2.79, "Au–Au": 2.8}, "neighbours": {"Ti": "4 Pd (2 at 2.75, 1 at 2.91 and 1 at 2.96 Å) and 8 Au at 2.78 to 2.89 Å [cuboctahedron]", "Pd1": "10 Au (4 at 2.81, 4 at 2.83 and 2 at 2.94 Å) and 2 Ti at 2.96 Å [cuboctahedron]", "Pd2": "3 Ti (2 at 2.75 and 1 at 2.91 Å), 8 Au at 2.79 to 2.87 Å and 1 Pd at 3.01 Å [cuboctahedron]", "Au1": "6 Au at 2.80 to 2.96 Å, 4 Pd (1 at 2.80, 2 at 2.81 and 1 at 2.94 Å) and 2 Ti at 2.80 Å [cuboctahedron]", "Au2": "3 Ti (2 at 2.78 and 1 at 2.83 Å), 4 Au (2 at 2.81, 1 at 2.86 and 1 at 2.91 Å) and 5 Pd (3 at 2.85 and 2 at 2.87 Å) [cuboctahedron]", "Au3": "4 Pd (2 at 2.79 and 2 at 2.83 Å), 5 Au (1 at 2.80, 3 at 2.86 and 1 at 2.96 Å) and 3 Ti (2 at 2.83 and 1 at 2.89 Å) [cuboctahedron]"}, "shortest_distances_of_other_pairs_Å": {"Ti–Ti": 3.9}, "lowest_mixture_of_other_formulas": [{"formula": "TiPd2Au2", "space_group": "C2/m", "share_of_atoms": 0.455, "formation_energy_eV_per_atom": -0.472, "structure_is_by_analogy": true}, {"formula": "TiPd2Au4", "space_group": "C2/m", "share_of_atoms": 0.318, "formation_energy_eV_per_atom": -0.34, "structure_is_by_analogy": true}, {"formula": "TiAu4", "space_group": "I4/m", "share_of_atoms": 0.227, "formation_energy_eV_per_atom": -0.305, "structure_is_from": "the Materials Project"}], "energy_above_that_mixture_meV_per_atom": -3}, "notes_on_the_results": {"notes": ["The relaxed crystal is itself among the listed phases, one built by analogy with a form of Pd₃Ag₂Au₆.", "No lower state came from starting with parallel or opposed spins."]}, "run_times": {"relaxation_and_ground_state": ["The learned potential PET-MAD, first guess at the structure, which DFT may not use (11 atoms): 10 s on 4 vCPUs (Intel Xeon).", "Our DFT code, r²SCAN single point, 4 runs (11 atoms): from 13 s (200 k-points, light settings) to 20 s (54 k-points, spin-polarised) on 4 vCPUs, summing to 63 s.", "Our DFT code, r²SCAN single point, 9 runs: from 9 s (11 atoms, 200 k-points, spin-polarised, light settings) to 51 s (22 atoms, 120 k-points, spin-polarised, light settings) on 16 vCPUs (AMD EPYC), summing to 3.2 min.", "Our DFT code, r²SCAN relaxation (11 atoms, 240 k-points, 5 steps): 17 s on 16 vCPUs (AMD EPYC).", "Our DFT code, r²SCAN single point with band energies (11 atoms, 288 k-points, bands at 341 k-points): 23 s on 16 vCPUs (AMD EPYC).", "Our DFT code, r²SCAN single point with density of states (11 atoms, 120 k-points, 960-point k-mesh for the density of states): 14 s on 16 vCPUs (AMD EPYC).", "Our DFT code, r²SCAN+SOC single point with density of states (11 atoms, 120 k-points, 960-point k-mesh for the density of states): 56 s on 16 vCPUs (AMD EPYC).", "Together these used 85 vCPU-minutes."]}}